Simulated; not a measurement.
{"formula": "Lu2SiO5", "space_group": "P2_1/c", "property": "point defect", "of": {"defect": "N on O's site", "site": ["O", "4e", 0.2884, 0.0599, 0.3023]}, "method": {"name": "r²SCAN supercell at one k-point, searched from several starting structures in PBEsol, relaxed in VASP, given its energies by single points in our DFT code, corrected for its size, and set against HSE06's band edges", "program": "VASP 6.6.1 for the supercells' structures, with our DFT code for their energies, our DFT code for the band edges and the permittivity, and pydefect 0.10.1 for the correction", "known_error": "Twenty-four acceptors' levels were 0.26 eV from measured ones on average, and mostly too deep; formation energies were 0.5 eV off for Schottky and Frenkel pairs, nearly all in halides, and a like calculation of neutral oxygen vacancies was 0.8 eV off. All those tests but the oxygen vacancies' had VASP's energies for the supercells, and not our DFT code's. The cells weren't relaxed again in our DFT code, which would usually change the energies only slightly. A capture's relaxation and emission peak are more sensitive to that."}, "notes": ["Each charge's spin was chosen at a k-point that splits degenerate levels, and in PBEsol unless another came close there, so a higher one may be the true one. Only the nearest neighbours are listed, so longer bonds may be left out. HSE06 often makes so wide a gap too narrow, by a few tenths of an eV or, in the widest, by over 2 eV, so levels may lie further from one edge or both than is given, and one just inside the true gap may be missed. The edges' error also passes into the formation energies of charged states, and of those with a shallow or localised carrier.", "The remaining notes are on the crystal's structure and ground state.", "A real form can lie above another if it is made at high pressure or temperature. DFT can also misrank two forms, as r²SCAN puts rutile above anatase, and hcp Co above bcc.", "The gap in r²SCAN is typically 20 to 30% too narrow, by our tests."], "caution": "The crystal's structure or ground state is in some doubt; see the notes after the results.", "values": {"host_band_gap_eV": 6.35, "stable_charges": [1, 0, -1], "transition_levels": [{"charges": "+1/0", "above_valence_band_eV": null, "below_conduction_band_eV": null}, {"charges": "0/-1", "above_valence_band_eV": 2.27, "below_conduction_band_eV": 4.08}], "formation_energy_with_fermi_level_at_valence_band_top_eV": {"+1": null, "0": 2.59, "-1": 4.85}, "formation_energy_with_fermi_level_in_mid_gap_eV": 1.68, "growth_for_these_energies": {"favours_the_defect": "most", "chemical_potentials_from_elements_at_0_K_eV": {"N": -1.03, "O": -3.98}, "in_equilibrium_with": ["the phases into which the crystal would decompose, in its place", "N₂ gas at 1000 K and 1 bar", "solid Lu₂O₃ from the Materials Project", "solid Lu₆Si₄O₁₇ (structure by analogy)", "solid Si₃N₄ from the Materials Project"]}, "unpaired_electrons": {"+1": null, "0": 1, "-1": 0}, "capture_of_a_carrier": {"charge_before": 0, "captures": "electron", "zero_phonon_line_eV": 4.08, "relaxation_energy_eV": null, "mean_phonon_energy_meV": null, "huang_rhys_factor": null, "classical_barrier_to_nonradiative_capture_eV": null, "emission_peak_if_radiative_eV": null, "emission_width_at_300_K_eV": null}}, "structure": {"cell": {"a": 9.044, "b": 6.636, "c": 6.609, "beta": 101.55}, "sites": [["Lu", "4e", 0.0328, 0.1187, 0.2296], ["Lu", "4e", 0.3557, 0.141, 0.0082], ["Si", "4e", 0.2978, 0.5966, 0.0002], ["O", "4e", 0.1081, 0.1216, 0.925], ["O", "4e", 0.1152, 0.6455, 0.9769], ["O", "4e", 0.2884, 0.0599, 0.3023], ["O", "4e", 0.3565, 0.0632, 0.6842], ["O", "4e", 0.3993, 0.704, 0.5031]], "relaxed_in": "r²SCAN", "starting_structure": "a measured one from the Crystallography Open Database"}, "ground_state": {"method": "r²SCAN", "program": "our DFT code", "energy_above_hull_meV_per_atom": 19, "magnetic_order": "none"}, "notes_on_the_results": {"notes": ["Charges from +1 to −1 were calculated, in a supercell of 128 atoms whose images lie 12.1 Å apart. There, at one mean-value k-point, away from Γ, VASP relaxed 13 defect structures with PBEsol, and then, with r²SCAN, the best at each charge that the defect held. A relaxation stops, often at its first step in the second functional, once it is predicted to gain under 4 meV more in the first or 8 meV in the second, and that gain is counted. One that runs out of steps may have up to 50 meV left. The size correction (after Kumagai and Oba) uses a static permittivity of 10.6 to 12.7 by axis. Of three sites it is on the one that is lowest at a charge of −1, by 0.29 and 0.34 eV in PBEsol. Its other charges were started only there, and on another site its levels may differ. Of the five sites that O has, only three were calculated.", "Aligned by the mean electrostatic potential, HSE06's valence-band top lies 0.83 eV below r²SCAN's, and its conduction-band bottom 0.29 eV above r²SCAN's, whose gap is 5.22 eV with the supercell's settings. Unless it is said below, a deep level stays put while those edges move, so its depth changes by that edge's shift.", "The formation energies and levels are from single points in our DFT code with r²SCAN, at the same k-point, on the structures that VASP relaxed: the perfect cell's and the defect's at charges of +1, 0 and −1. The elements' energies are our DFT code's too, as the chemical potentials are. The structures, the spins, the orbitals that decide which states count and the relaxation that follows a capture are VASP's. So are r²SCAN's own gap and band edges above.", "At a charge of −1, it has 1 Si at 1.67 Å and 3 Lu at 2.16 to 2.30 Å, where O had 1 Si at 1.66 Å and 3 Lu at 2.22 to 2.41 Å. At a charge of 0, with one unpaired electron and 66% of the atoms' spin on one N, it has 1 Si at 1.71 Å and 3 Lu at 2.26 to 2.50 Å, where O had 1 Si at 1.66 Å and 3 Lu at 2.22 to 2.41 Å. At a charge of +1, with two unpaired electrons and 67% of the atoms' spin on one N, it has 1 Si at 1.75 Å and 1 Lu at 2.28 Å, where O had 1 Si at 1.66 Å and 3 Lu at 2.22 to 2.41 Å (of which 2 Lu are now 2.69 Å away), and lies 0.3 Å off the site.", "These energies put the crystal 8 meV per atom above its competing phases of other formulas, which is within the functional's error, so it is taken as level with them, which narrows the chemical potentials' range or fixes them.", "At a charge of 0 the defect can capture an electron from the conduction-band bottom, which frees 4.08 eV. The energy that the atoms then give to phonons is too sensitive to the small forces that were left on the initial structure, so it isn't given, and nor is what follows from it. Any error in HSE06's gap passes into these energies.", "N₂ and O₂ are taken as no richer than at 1000 K and 1 bar, and all else is at 0 K. With the Fermi level less than 1.50 eV below the conduction-band bottom its energy is below zero, so it would form until it had pushed the Fermi level back.", "With two or more holes, this defect may have a lower structure than the search found, since the atoms around it can then bond or move in more ways than were tried. So the values that this is likeliest to change aren't given, and the others are for the structures that were found.", "The remaining notes are on the crystal's structure and ground state.", "The crystal lies 19 meV per atom above another structure of this formula, a measured one (COD 2300211) in space group C2/c."]}, "run_times": {"this_property": ["Our DFT code, r²SCAN single point (32 atoms, 24 k-points): 24 s on 4 vCPUs (AMD EPYC).", "Our DFT code, HSE06 single point with band energies (32 atoms, 18 k-points, bands at 2 k-points): 2.9 min on 16 vCPUs (AMD EPYC).", "Our DFT code, r²SCAN single point with band energies (32 atoms, 54 k-points, bands at 4 k-points): 13 s on 16 vCPUs (AMD EPYC).", "Our DFT code, r²SCAN DFPT Γ-point phonons, permittivity and Born charges with their ground state (32 atoms, 24 k-points, further k-points of its own for the field's response): 2.2 min on 16 vCPUs (AMD EPYC).", "pydefect, finite-size charge corrections, 14 runs: 2 to 3 s each on 4 vCPUs, summing to 40 s.", "Our DFT code, r²SCAN single point, 4 runs (128 atoms, 1 k-point): from 64 s to 7.5 min (spin-polarised) on 4 vCPUs (Intel Xeon), summing to 19 min.", "Its runs, timed or not, include those on the perfect crystal, and any on an element, but not those behind its hull of competing phases."]}}